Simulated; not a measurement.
{"formula": "Ag6Te2Se", "space_group": "C2/m", "property": "Seebeck coefficient against doping and temperature", "of": {"carriers": "electrons"}, "method": {"name": "Boltzmann equation at a constant relaxation time, on HSE06's bands with spin–orbit coupling, as our own script fitted them to its levels and r²SCAN's", "program": "The DFT code and BoltzTraP2 26.3.1", "known_error": "In our tests on five undoped semimetals at 300 K, it had the wrong sign in two, and missed the measured coefficients by 8 to 79 μV/K, while it gave another, Fe₂VAl, a false gap of about 1 eV. In later tests with the DFT code on ScAs and WSi₂, whose bands overlap by over 1 eV, it had the right signs, and missed their small coefficients by up to 7 μV/K. In our tests on 16 doped crystals with gaps under 1 eV in r²SCAN, it missed 66 measured coefficients by 20 μV/K in the median, and nine in ten by under 70."}, "notes": ["BoltzTraP2 interpolated the bands from 532 k-points that symmetry leaves distinct, and misses further points near the edges by about 1 meV.", "The undoped values hang on the gap, and the coefficient above all on the assumption that electrons and holes have the same relaxation time.", "Each mass is that of one parabolic band with as many electrons and the same conductivity or Seebeck coefficient. Those are of the electrons alone, and count the undoped crystal's own among them.", "The values without an axis are for grains of all orientations side by side. In so low a symmetry the axes are the conductivity's principal ones, which are found anew at each doping and temperature.", "While one sign of carrier conducts, the coefficient depends on how the relaxation time changes with energy, and not on its length. The second set of values has scattering in proportion to the density of states, which in doped crystals missed measurements by more, nearly always falling short, and sometimes had the wrong sign.", "Doping only moves the Fermi level in the static crystal's bands, which is crude at 10²¹ per cm³. Phonon drag and polarons are left out, and whether the crystal can be so doped or so heated isn't calculated.", "The remaining notes are on the crystal's structure and ground state.", "r²SCAN puts Cu's and Ag's filled d levels too high, so such a compound's gap is typically 0.6 to 1.1 eV too narrow, and can close."], "caution": "Some of these results are doubtful; see the notes after them.", "structure": {"cell": {"a": 14.852, "b": 6.236, "c": 4.807, "beta": 107.61}, "sites": [["Ag", "4g", 0, 0.2439, 0], ["Ag", "8j", 0.1613, 0.2377, 0.7622], ["Te", "4i", 0.3314, 0, 0.7487], ["Se", "2c", 0, 0, 0.5]], "relaxed_in": "r²SCAN", "starting_structure": "a calculated one from the Alexandria database"}, "values": {"net_doping_per_cm3": [1e+18, 1e+19, 1e+20, 1e+21], "seebeck_coefficient_microvolt_per_K": {"300 K": [-177, -82, -24, null], "600 K": [-83, -115, -48, null], "900 K": [-54, -90, -78, null]}, "seebeck_coefficient_with_scattering_by_density_of_states_microvolt_per_K": {"300 K": [-124, -63, -2, null], "600 K": [-118, -87, 1, null], "900 K": [-98, -82, 0, null]}, "seebeck_coefficient_by_axis_microvolt_per_K": {"best conducting": {"300 K": [-183, -80, -21, null], "600 K": [-74, -111, -41, null], "900 K": [-41, -79, -66, null]}, "second": {"300 K": [-216, -80, -23, null], "600 K": [-119, -119, -45, null], "900 K": [-81, -103, -73, null]}, "third": {"300 K": [-68, -92, -31, null], "600 K": [-29, -114, -64, null], "900 K": [-31, -87, -107, null]}}, "conductivity_over_relaxation_time_1e18_per_ohm_m_s": {"300 K": [0.35, 2.6, 12, null], "600 K": [1.3, 2.5, 12, null], "900 K": [2.7, 3.3, 12, null]}, "conductivity_over_relaxation_time_by_axis_1e18_per_ohm_m_s": {"best conducting": {"300 K": [0.47, 3.5, 15, null], "600 K": [1.8, 3.4, 14, null], "900 K": [3.7, 4.4, 14, null]}, "second": {"300 K": [0.41, 3.2, 14, null], "600 K": [1.5, 3.1, 14, null], "900 K": [3.1, 3.9, 14, null]}, "third": {"300 K": [0.17, 1.1, 8.0, null], "600 K": [0.69, 1.2, 7.9, null], "900 K": [1.5, 1.7, 7.9, null]}}, "undoped_seebeck_coefficient_microvolt_per_K": {"300 K": -41, "600 K": -66, "900 K": -48}, "undoped_seebeck_coefficient_with_scattering_by_density_of_states_microvolt_per_K": {"300 K": -2, "600 K": -116, "900 K": -100}, "undoped_seebeck_coefficient_by_axis_microvolt_per_K": {"best conducting": {"300 K": -45, "600 K": -56, "900 K": -35}, "second": {"300 K": -153, "600 K": -108, "900 K": -76}, "third": {"300 K": 104, "600 K": -7, "900 K": -24}}, "undoped_conductivity_over_relaxation_time_1e18_per_ohm_m_s": {"300 K": 0.23, "600 K": 1.2, "900 K": 2.7}, "undoped_conductivity_over_relaxation_time_by_axis_1e18_per_ohm_m_s": {"best conducting": {"300 K": 0.3, "600 K": 1.7, "900 K": 3.6}, "second": {"300 K": 0.22, "600 K": 1.4, "900 K": 3.0}, "third": {"300 K": 0.18, "600 K": 0.68, "900 K": 1.5}}, "undoped_carriers_of_each_sign_per_cm3": {"300 K": 5e+17, "600 K": 3.8e+18, "900 K": 1e+19}, "fermi_level_above_the_conduction_band_bottom_eV": {"300 K": [-0.01, 0.09, 0.41, null], "600 K": [0.0, 0.07, 0.4, null], "900 K": [0.04, 0.08, 0.38, null]}, "conductivity_mass_in_electron_masses": {"300 K": [0.11, 0.11, 0.23, null], "600 K": [0.12, 0.12, 0.23, null], "900 K": [0.14, 0.15, 0.24, null]}, "seebeck_mass_in_electron_masses": {"300 K": [0.17, 0.13, 0.17, null], "600 K": [0.14, 0.13, 0.17, null], "900 K": [0.13, 0.13, 0.19, null]}, "highest_power_factor_over_relaxation_time_1e10_W_per_m_K2_s": {"300 K": 2.4, "600 K": 3.4, "900 K": 11}, "doping_at_that_power_factor_per_cm3": {"300 K": 4e+18, "600 K": 1e+19, "900 K": 2e+20}, "seebeck_coefficient_at_that_power_factor_microvolt_per_K": {"300 K": -146, "600 K": -107, "900 K": -78}, "gap_of_these_bands_eV": 0.07}, "ground_state": {"method": "r²SCAN", "program": "dft", "energy_above_hull_meV_per_atom": 32, "magnetic_order": "none"}, "notes_on_the_results": {"notes": ["The bands are r²SCAN's, corrected by a fit to HSE06's own levels at 54 k-points. Near the edges the fit misses a point that is left out of it by about 18 meV, on average.", "The bands have a gap of 0.07 eV, against a gap of 0.05 eV in r²SCAN with spin–orbit coupling. A narrow gap or an overlap can change much with the method, and these results with it.", "Within 0.3 eV of their bottom, the conduction bands have minima at a point near k = (0.03, 0, −0.06) (2 valleys). Here k is in the reciprocal axes of the conventional cell. Valleys with a barrier of under 15 meV between them count as one.", "If the real crystal has a gap, even HSE06 may leave it too narrow or closed, since the structure was relaxed without one, which can move the bonds that set it.", "The undoped crystal's own electrons and holes change the coefficient by 10 μV/K or more up to 10¹⁸ per cm³ at 300 K, up to 10¹⁹ at 600 K and up to 10¹⁹ at 900 K, and the second set's often at heavier doping and lower temperature too. Those values hang on the gap, and on giving electrons and holes the same relaxation time.", "A null Seebeck coefficient at one doping is where the Fermi level would lie over 0.5 eV beyond the gap, which wasn't calculated.", "The highest power factor is sought among the dopings of 10¹⁷ to 10²¹ per cm³ that give the coefficient the carriers' own sign, and leave the Fermi level within 0.5 eV of the gap. At 900 K it is still rising at one of those limits. At 900 K its coefficient is under 100 μV/K in size, so the carriers' own conduction of heat would leave a poor thermoelectric."]}, "run_times": {"this_property": ["r²SCAN+SOC single point with band energies, 10 runs (9 atoms, 243 k-points): from 27 s (bands at 12 k-points) to 51 s (bands at 76 k-points) on 16 vCPUs, summing to 7.0 min.", "Gaussian-process model of a hybrid's correction to the bands, 4 runs: 1 to 2 s each on 4 vCPUs (AMD EPYC), summing to 6 s.", "HSE06+SOC single point with band energies, 6 runs (9 atoms, 30 k-points, light settings): from 61 s (bands at 9 k-points) to 69 s (bands at 6 k-points) on 32 vCPUs (AMD EPYC), summing to 6.5 min.", "BoltzTraP2, band interpolation and Boltzmann transport (9 atoms, 5 bands, 532 irreducible k-points): 20 s on 4 vCPUs (AMD EPYC).", "BoltzTraP2, band interpolation and search for valleys (9 atoms, 5 bands, 532 irreducible k-points): 16 s on 4 vCPUs (AMD EPYC).", "Together these used 5.4 vCPU-hours."]}}